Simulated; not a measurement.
{"material": "amorphous Zr₄₅Si₂₉Ti₂₀Mo₆", "family": "amorphous metals", "design": {"base": "Zr", "second": "Ti", "second_percent": 20, "third": "Mo", "third_percent": 6, "fourth": "Si", "fourth_percent": 29}, "nominal_atomic_percent": {"Mo": 6.0, "Si": 29.0, "Ti": 20.0, "Zr": 45.0}, "method": "One cell of this glass, which learned potentials quenched from the melt and DFT then relaxed. One cell's values scatter about the glass's. So fast a quench leaves more disorder than a real glass has, and the composition may really crystallise or unmix. VASP then calculated the cells in r²SCAN at one k-point, without spin. A cell counts as relaxed if no force is over 0.15 eV/Å. For the moduli, our DFT code relaxed the atoms of this cell further, to a tolerance of 0.01 eV/Å, in r²SCAN at one k-point, at VASP's volume and with spin treated as in VASP. No atom moved by more than 0.02 Å. Our DFT code then relaxed the atoms again under each of six strains, at ±1%. A cell gives no moduli if an atom then moves by over 0.15 Å. One k-point is coarse for a metal, so a finer mesh could move the moduli either way. The moduli are Voigt's averages, an upper bound. Neighbours are counted within the mean of their solid-angle shells, and their means are over the atoms. The mean bond length averages each kind of bond's median. The formation energy is from the elements' crystals and molecules, whose runs had their own cutoff and k-meshes, with no correction.", "check_against_measurements": {"summary": "Against measurements on amorphous metals, this method's mean error, and its root-mean-square error in a change, were: density 3% high and 9% (31 cases); Young's modulus 9% low and 17% (58 cases, and 2 with no value). Over amorphous materials of all sorts, they were 1% high and 2% for 50 bond lengths, and 1% high and 13% for 53 coordination numbers. No formation energy or thermal conductivity was compared. Magnetisations were compared almost only for alloys rich in Fe, Co and Ni. The spins start parallel, so a dilute alloy can keep a moment here and really be no ferromagnet, as Co₄₅Y₅₅ did, with 0.12 T. Moduli for which DFT relaxed the atoms under strain, as here, weren't compared with measurements. In those that were, a learned potential proposed how the atoms shift, which relaxes them less fully, and so gives stiffer values. So this record's method is probably further below measured moduli, on average, than that comparison shows.", "properties": {"density": {"bar": "missed, with an error in a change of 9%, against a bar of 5.5% and 80% for predicting no change", "least_change_taken_as_resolved": "10%"}, "Young's modulus": {"bar": "unchecked", "least_change_taken_as_resolved": "22%"}}}, "atoms_in_the_cell": {"Mo": 6, "Si": 29, "Ti": 20, "Zr": 45}, "density_g_per_cm3": 5.696, "youngs_modulus_gpa": 113.036, "mean_coordination": 11.86, "mean_bond_length_angstrom": 3.005, "formation_energy_ev_per_atom": -0.438, "bulk_modulus_gpa": 115.933, "shear_modulus_gpa": 42.256, "failures": [], "structure_from_the_learned_potential": {"cubic_cell_side_angstrom": 12.347, "positions_angstrom": {"Mo": [[7.844, 10.224, 6.426], [4.573, 7.545, 4.585], [7.252, 7.97, 6.803], [4.485, 10.69, 0.913], [4.98, 1.064, 9.833], [4.156, 0.498, 2.586]], "Si": [[11.815, 10.002, 7.069], [3.439, 2.821, 4.255], [6.396, 3.787, 1.798], [8.713, 11.985, 8.387], [5.401, 8.172, 8.858], [9.165, 1.561, 0.105], [10.394, 5.777, 1.028], [8.084, 6.459, 4.663], [6.657, 3.536, 6.103], [8.991, 4.115, 9.496], [1.456, 9.645, 10.723], [2.865, 7.332, 6.614], [8.952, 10.351, 3.748], [0.455, 6.084, 9.682], [1.032, 3.008, 0.468], [9.862, 10.675, 1.246], [7.428, 8.013, 1.36], [1.418, 12.152, 10.597], [11.853, 1.634, 7.575], [0.483, 3.824, 3.793], [8.125, 1.412, 5.09], [4.259, 11.705, 7.984], [0.257, 4.737, 5.944], [2.104, 11.258, 3.492], [3.567, 3.161, 9.664], [3.452, 6.003, 1.978], [6.215, 11.572, 11.34], [11.363, 0.673, 3.413], [12.334, 7.711, 4.024]], "Ti": [[9.353, 9.467, 8.407], [2.429, 1.023, 8.354], [4.346, 10.063, 3.585], [6.616, 10.564, 8.961], [11.609, 10.175, 11.874], [5.471, 5.12, 3.836], [5.83, 2.146, 3.933], [6.98, 8.624, 4.067], [11.466, 4.466, 11.38], [1.529, 2.59, 6.047], [11.861, 8.81, 9.447], [5.066, 8.045, 2.053], [5.254, 3.349, 11.612], [3.071, 1.458, 11.905], [3.79, 3.356, 1.749], [10.394, 2.015, 10.208], [4.181, 3.007, 6.753], [4.594, 5.766, 9.888], [8.05, 5.865, 2.21], [1.794, 10.491, 8.142]], "Zr": [[10.042, 8.5, 5.482], [6.51, 11.7, 4.275], [1.423, 1.509, 2.816], [10.88, 2.575, 5.147], [10.721, 5.574, 4.138], [0.523, 12.238, 5.738], [0.111, 7.535, 12.056], [9.943, 11.861, 5.871], [6.276, 1.214, 0.851], [6.138, 8.814, 11.41], [5.711, 5.944, 0.281], [8.978, 11.329, 11.141], [10.183, 6.659, 9.284], [8.295, 3.745, 3.856], [2.059, 8.472, 2.447], [0.825, 2.532, 10.05], [6.349, 0.755, 7.109], [4.791, 9.537, 6.585], [1.713, 9.347, 5.361], [3.28, 8.022, 12.204], [8.724, 5.344, 6.985], [7.336, 6.469, 9.705], [7.116, 10.579, 1.524], [11.759, 0.577, 0.291], [0.083, 7.149, 7.019], [5.215, 6.063, 6.939], [9.007, 2.271, 7.482], [3.843, 10.728, 10.394], [10.848, 3.144, 1.882], [9.277, 8.036, 11.775], [2.466, 4.966, 11.522], [3.526, 0.241, 5.438], [6.285, 3.668, 8.801], [11.379, 4.195, 8.168], [2.365, 5.677, 4.558], [2.621, 7.777, 9.216], [8.355, 4.141, 12.15], [8.932, 0.644, 2.6], [2.271, 4.878, 7.933], [11.87, 10.496, 3.038], [1.934, 11.08, 0.75], [10.043, 8.126, 2.38], [7.597, 1.478, 10.174], [0.706, 5.545, 1.773], [11.492, 11.811, 9.085]]}}, "structure_relaxed_by_dft": {"cubic_cell_side_angstrom": 12.344, "positions_angstrom": {"Mo": [[7.777, 10.256, 6.429], [4.484, 7.596, 4.566], [7.214, 7.981, 6.782], [4.495, 10.729, 0.917], [4.985, 1.052, 9.912], [4.133, 0.544, 2.559]], "Si": [[11.806, 9.979, 7.103], [3.477, 2.828, 4.267], [6.425, 3.781, 1.805], [8.72, 11.968, 8.387], [5.319, 8.217, 8.875], [9.103, 1.608, 0.155], [10.42, 5.807, 0.944], [8.205, 6.53, 4.598], [6.642, 3.553, 6.116], [8.959, 4.143, 9.428], [1.464, 9.667, 10.687], [2.865, 7.291, 6.603], [8.889, 10.311, 3.785], [0.511, 6.018, 9.653], [1.043, 3.014, 0.47], [9.81, 10.536, 1.19], [7.394, 7.961, 1.351], [1.431, 12.186, 10.619], [11.854, 1.61, 7.578], [0.459, 3.81, 3.773], [8.141, 1.364, 5.068], [4.288, 11.835, 7.977], [0.257, 4.705, 5.942], [2.027, 11.256, 3.518], [3.606, 3.151, 9.643], [3.453, 6.086, 2.024], [6.213, 11.546, 11.35], [11.393, 0.674, 3.322], [12.319, 7.726, 4.057]], "Ti": [[9.332, 9.426, 8.486], [2.232, 0.927, 8.312], [4.308, 10.095, 3.702], [6.644, 10.508, 8.966], [11.634, 10.183, 11.887], [5.492, 5.134, 3.84], [5.853, 2.13, 3.928], [6.897, 8.607, 4.097], [11.598, 4.461, 11.39], [1.539, 2.551, 6.037], [11.814, 8.784, 9.484], [5.006, 8.178, 2.011], [5.276, 3.318, 11.673], [3.111, 1.433, 11.979], [3.804, 3.44, 1.759], [10.344, 2.076, 10.314], [4.209, 2.848, 6.817], [4.616, 5.811, 9.893], [8.111, 5.821, 2.165], [1.811, 10.501, 8.116]], "Zr": [[10.057, 8.516, 5.51], [6.5, 11.711, 4.177], [1.445, 1.542, 2.809], [10.873, 2.515, 5.122], [10.747, 5.555, 4.15], [0.461, 12.212, 5.721], [0.121, 7.513, 12.02], [9.93, 11.818, 5.892], [6.3, 1.213, 0.903], [6.129, 8.779, 11.41], [5.678, 5.904, 0.31], [9.002, 11.36, 11.148], [10.243, 6.639, 9.208], [8.268, 3.724, 3.868], [2.03, 8.508, 2.466], [0.876, 2.555, 10.025], [6.444, 0.75, 7.112], [4.769, 9.592, 6.623], [1.719, 9.322, 5.392], [3.238, 8.014, 12.192], [8.718, 5.344, 6.924], [7.361, 6.573, 9.624], [7.104, 10.546, 1.506], [11.731, 0.588, 0.28], [0.105, 7.139, 7.001], [5.247, 6.068, 6.937], [9.006, 2.267, 7.463], [3.874, 10.701, 10.322], [10.834, 3.172, 1.855], [9.296, 8.034, 11.771], [2.504, 4.953, 11.539], [3.491, 0.246, 5.444], [6.286, 3.683, 8.811], [11.403, 4.151, 8.183], [2.363, 5.613, 4.528], [2.617, 7.75, 9.219], [8.368, 4.21, 12.048], [8.95, 0.547, 2.59], [2.32, 4.83, 7.869], [11.82, 10.462, 2.94], [1.954, 11.103, 0.747], [9.964, 8.068, 2.452], [7.563, 1.462, 10.168], [0.713, 5.552, 1.774], [11.484, 11.806, 9.124]]}}, "run_times": ["tight r²SCAN relaxation in our DFT code, 6 runs (100 atoms): 35 to 124 s each on 16 vCPUs (AMD EPYC, Intel Xeon).", "r²SCAN relaxations in our DFT code at a strain of each sign, 26 runs (100 atoms): 68 to 209 s each on 16 vCPUs (AMD EPYC, Intel Xeon)."]}